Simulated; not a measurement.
{"material": "amorphous SiO₂/largely crystalline HfO₂ with an oxide layer of 50% Ac and 50% Zr", "family": "dipole layers between amorphous silica and largely crystalline hafnia", "design": {"dopant": "Zr", "codopant": "Ac", "share": 50}, "added_cations_1e14_per_cm2": {"Ac": 3.63, "Zr": 3.63}, "method": "Learned potentials made this structure. NEP89 quenched the two films, and PET-MAD relaxed them, and then, with every mass set to 25 u, melted the middle of the stack at 5000 K, held it at 3200 K for 4.5 ps, cooled it to 1400 K in 9 ps and then to 100 K, and relaxed it. r²SCAN at 500 eV (PAW, Γ point, dipole correction) then relaxed it for up to 12 steps, towards 0.12 eV/Å. Atoms tagged 0 stayed where the potentials put them, and those tagged 2 moved as one body. The undoped stacks' and crystalline oxides' values were calculated beforehand in the DFT code, with the same PAW files. A threshold shift is the vacuum step of a blank, which is the same stack with a layer of HfO₂, less this stack's.", "check_against_measurements": "This method missed its check: for six elements, differences between mean shifts were 0.32 V off, where 0.25 was allowed and predicting no change gives 0.44. That supports a large change's direction, and not its size. The other quantities are unchecked. No measured shift was compared for Ac. No measured shift was compared for Zr.", "limits": "There is no silicon channel, gate metal or fixed charge, and the layer was put at the interface by hand. The potentials have no explicit long-range electrostatics. PET-MAD's energies favour large dipoles more than r²SCAN's do, so it probably exaggerates differences between layers. The slab's free faces can set its gap. The melt's height is fixed by an assumed volume for each oxide, which the added thickness mostly repeats.", "note": "This is one small glass. Its step scatters from glass to glass by 0.6 to 1.2 V, depending on the layer, so only the mean of many is a prediction. A state's shares are as the DFT code divides it among the atoms, and another division would give other shares.", "zero_of_the_shifts": "The blank only adds HfO₂ to HfO₂, which should shift nothing, yet its vacuum step lies 0.26 ± 0.05 V from that of the stack with no layer, for an unknown cause. So the zero of these shifts is unsure by about that much, and those from the blank were mostly more negative than the measured ones.", "threshold_shift_of_all_cells_V": {"mean": -0.488, "standard_error": 0.071, "cells": 126, "mean_from_the_stack_with_no_layer": -0.225}, "r2SCAN": {"vacuum_step_hafnia_less_silica_eV": -0.412, "slab_gap_eV": 4.276, "highest_filled_state_shares": {"O": 0.95, "Si": 0.0, "Hf": 0.04, "Ac": 0.0, "Zr": 0.0}, "lowest_empty_state_shares": {"O": 0.49, "Si": 0.04, "Hf": 0.04, "Ac": 0.02, "Zr": 0.42}, "threshold_shift_V": -1.081, "largest_force_left_eV_per_angstrom": 0.231, "dopants": {"Ac": {"effective_coordination_number": 5.81, "oxygen_bond_angstrom": 2.525, "share_of_its_oxygens_on_Si": 0.23, "share_of_its_oxygens_on_Hf": 0.64}, "Zr": {"effective_coordination_number": 4.18, "oxygen_bond_angstrom": 2.009, "share_of_its_oxygens_on_Si": 0.31, "share_of_its_oxygens_on_Hf": 0.44}}, "Si_O_Si_bridges": 44, "oxygens_on_one_Si": 8, "O_O_bonds": 0}, "HSE06_on_that_structure": {"vacuum_step_hafnia_less_silica_eV": -0.507, "slab_gap_eV": 5.361}, "structure_from_the_learned_potentials": {"cell_angstrom": [10.5, 10.5, 30.0], "elements": "O Si Si O O Si Si O O Si O O Si O O O O O Si O O O O O O O O O Si O O Si O O O Si Si O O O Si O O O Si O O Si O O Si Si Si O Si O O O O Si O O Si Si Si O Si Si O O O O Hf Hf O Hf Hf O O O Hf Hf O O O O O O O O O O Hf O O O Hf Hf Hf O O O O O O Hf O Hf O O O O O O O O O Hf Hf Hf O O O Hf O O O Hf O O Hf Hf Hf O O Hf O O Hf O O Hf O Hf O Ac O O Zr Zr Zr O O O O Zr O Ac Ac Ac O O O O O O", "tags": "1000101111101001001100001010101011101111000010000101110001101010001001101211121122121222121222211212211122211212112222212111111212112122221111221111111111111111111111", "positions_angstrom": [[9.167, 0.357, 14.324], [2.773, 7.508, 6.269], [5.548, 6.995, 7.073], [3.584, 1.217, 8.014], [2.373, 1.584, 10.287], [3.217, 6.475, 8.779], [0.183, 5.05, 10.695], [9.682, 1.866, 17.628], [3.974, 10.078, 10.264], [3.653, 9.569, 11.802], [8.451, 2.499, 9.285], [2.497, 7.604, 7.868], [2.367, 1.809, 11.877], [8.548, 8.969, 6.111], [0.393, 4.509, 6.847], [8.825, 8.242, 14.703], [6.854, 7.806, 7.585], [10.115, 5.268, 9.21], [3.774, 1.071, 9.585], [3.498, 4.674, 15.414], [9.142, 8.653, 8.681], [6.147, 5.694, 6.311], [2.276, 0.732, 5.881], [8.913, 0.657, 7.648], [1.616, 4.304, 10.991], [10.33, 0.14, 5.504], [9.043, 2.834, 15.429], [8.212, 4.478, 7.555], [8.328, 9.573, 13.883], [4.796, 1.503, 5.731], [9.496, 4.09, 11.335], [2.027, 4.667, 6.801], [2.869, 6.694, 10.344], [8.373, 9.572, 12.246], [4.986, 2.072, 10.003], [0.05, 9.358, 9.101], [5.468, 3.618, 9.797], [3.192, 0.492, 12.541], [4.829, 8.966, 12.659], [2.321, 8.607, 11.994], [6.69, 4.342, 7.012], [7.545, 0.778, 5.387], [4.416, 7.71, 6.116], [2.776, 3.269, 6.391], [8.671, 0.187, 11.111], [5.593, 3.934, 8.154], [2.401, 5.958, 5.833], [9.656, 5.201, 7.663], [9.346, 6.672, 7.052], [8.552, 1.728, 11.729], [8.824, 0.057, 6.116], [3.166, 4.511, 11.633], [1.632, 7.522, 11.021], [0.96, 8.312, 9.838], [1.202, 10.078, 6.209], [2.55, 5.073, 8.289], [4.798, 6.534, 8.433], [0.47, 6.458, 11.5], [4.337, 4.572, 10.494], [6.364, 1.635, 6.144], [6.838, 3.779, 10.711], [6.475, 1.238, 7.727], [8.305, 3.058, 10.801], [3.366, 1.736, 6.498], [7.773, 1.135, 8.71], [0.888, 9.844, 7.799], [2.928, 5.853, 14.497], [8.456, 7.984, 7.377], [6.737, 3.186, 5.899], [3.339, 3.037, 12.326], [10.074, 10.431, 10.288], [1.851, 8.677, 5.615], [4.62, 3.573, 20.41], [4.534, 2.229, 24.187], [1.27, 10.194, 15.385], [7.942, 3.411, 20.534], [1.182, 8.716, 20.403], [2.783, 1.081, 24.611], [8.928, 5.418, 13.954], [6.388, 7.891, 16.46], [2.781, 10.146, 23.083], [6.286, 10.145, 23.082], [1.05, 4.269, 18.896], [4.534, 3.482, 22.605], [9.773, 4.33, 20.875], [6.286, 8.772, 24.552], [9.784, 8.771, 24.563], [8.045, 8.734, 22.6], [4.183, 5.008, 18.764], [2.782, 6.333, 24.612], [6.329, 10.037, 20.983], [4.534, 0.757, 22.796], [9.781, 4.891, 23.088], [8.033, 6.01, 22.792], [6.285, 1.08, 24.61], [0.675, 6.773, 20.173], [7.799, 8.518, 20.509], [4.533, 7.48, 24.184], [2.438, 5.932, 19.282], [1.026, 8.734, 22.6], [8.036, 3.484, 22.603], [8.502, 6.895, 19.619], [4.776, 10.286, 18.845], [6.031, 2.195, 20.851], [1.033, 0.761, 22.794], [2.78, 4.893, 23.09], [4.532, 6.007, 22.797], [1.252, 3.102, 20.485], [0.426, 1.432, 20.083], [6.285, 3.522, 24.558], [3.095, 2.496, 19.692], [8.036, 0.76, 22.792], [0.73, 9.425, 18.634], [9.426, 9.925, 16.856], [1.033, 3.482, 22.608], [2.78, 8.773, 24.552], [6.284, 6.332, 24.61], [8.036, 2.227, 24.185], [6.284, 4.894, 23.087], [10.178, 1.118, 15.848], [4.535, 8.732, 22.6], [2.795, 4.728, 20.997], [2.731, 9.926, 21.016], [7.868, 2.962, 17.081], [1.357, 2.345, 15.545], [9.7, 9.564, 20.813], [8.371, 4.253, 18.637], [8.035, 7.48, 24.183], [5.968, 7.672, 20.075], [9.779, 3.52, 24.561], [6.321, 0.963, 19.265], [9.746, 0.303, 18.978], [1.03, 7.481, 24.184], [1.28, 6.401, 17.717], [9.78, 6.328, 24.612], [9.784, 10.142, 23.085], [9.784, 1.076, 24.613], [1.031, 6.008, 22.796], [4.497, 9.078, 20.37], [6.378, 4.768, 20.809], [8.24, 1.612, 19.733], [9.966, 5.718, 18.803], [2.784, 3.522, 24.563], [1.033, 2.227, 24.19], [5.84, 2.905, 18.45], [0.114, 3.958, 13.94], [1.112, 1.832, 12.844], [7.496, 0.156, 9.962], [7.464, 9.635, 16.678], [2.475, 0.962, 14.577], [5.342, 8.141, 14.462], [3.194, 5.575, 12.842], [7.004, 4.631, 16.302], [7.74, 9.684, 18.806], [6.331, 6.661, 13.962], [7.873, 6.218, 15.253], [1.308, 5.98, 14.62], [0.567, 7.92, 16.11], [6.403, 6.025, 18.407], [3.617, 3.044, 17.113], [6.817, 9.746, 14.565], [9.171, 6.434, 16.98], [3.083, 7.761, 19.689], [3.989, 1.214, 15.654], [3.524, 7.341, 14.885], [6.979, 1.057, 17.084]]}, "structure_after_r2SCAN": {"cell_angstrom": [10.5, 10.5, 30.0], "elements": "O Si Si O O Si Si O O Si O O Si O O O O O Si O O O O O O O O O Si O O Si O O O Si Si O O O Si O O O Si O O Si O O Si Si Si O Si O O O O Si O O Si Si Si O Si Si O O O O Hf Hf O Hf Hf O O O Hf Hf O O O O O O O O O O Hf O O O Hf Hf Hf O O O O O O Hf O Hf O O O O O O O O O Hf Hf Hf O O O Hf O O O Hf O O Hf Hf Hf O O Hf O O Hf O O Hf O Hf O Ac O O Zr Zr Zr O O O O Zr O Ac Ac Ac O O O O O O", "tags": "1000101111101001001100001010101011101111000010000101110001101010001001101211121122121222121222211212211122211212112222212111111212112122221111221111111111111111111111", "positions_angstrom": [[9.345, 0.091, 14.178], [2.773, 7.508, 6.269], [5.548, 6.995, 7.073], [3.584, 1.217, 8.014], [2.406, 1.555, 10.298], [3.217, 6.475, 8.779], [0.19, 5.041, 10.691], [9.666, 1.799, 17.632], [4.009, 10.056, 10.264], [3.687, 9.544, 11.811], [8.449, 2.497, 9.275], [2.497, 7.604, 7.868], [2.405, 1.759, 11.897], [8.548, 8.969, 6.111], [0.393, 4.509, 6.847], [8.759, 7.934, 14.35], [6.854, 7.806, 7.585], [10.115, 5.268, 9.21], [3.796, 1.047, 9.59], [3.316, 4.633, 15.394], [9.142, 8.653, 8.681], [6.147, 5.694, 6.311], [2.276, 0.732, 5.881], [8.913, 0.657, 7.648], [1.618, 4.292, 10.966], [10.33, 0.14, 5.504], [8.912, 2.607, 15.426], [8.212, 4.478, 7.555], [8.308, 9.414, 13.837], [4.796, 1.503, 5.731], [9.511, 4.061, 11.298], [2.027, 4.667, 6.801], [2.874, 6.707, 10.331], [8.218, 9.54, 12.189], [5.012, 2.052, 9.988], [0.05, 9.358, 9.101], [5.465, 3.607, 9.801], [3.237, 0.458, 12.564], [4.834, 8.917, 12.679], [2.32, 8.614, 11.978], [6.69, 4.342, 7.012], [7.545, 0.778, 5.387], [4.416, 7.71, 6.116], [2.776, 3.269, 6.391], [8.623, 0.157, 11.112], [5.593, 3.934, 8.154], [2.401, 5.958, 5.833], [9.656, 5.201, 7.663], [9.346, 6.672, 7.052], [8.52, 1.71, 11.71], [8.824, 0.057, 6.116], [3.157, 4.476, 11.631], [1.634, 7.521, 11.014], [0.969, 8.311, 9.822], [1.202, 10.078, 6.209], [2.55, 5.073, 8.289], [4.798, 6.534, 8.433], [0.47, 6.456, 11.478], [4.317, 4.548, 10.472], [6.364, 1.635, 6.144], [6.838, 3.778, 10.696], [6.475, 1.238, 7.727], [8.3, 3.049, 10.798], [3.366, 1.736, 6.498], [7.773, 1.135, 8.71], [0.888, 9.844, 7.799], [2.808, 5.815, 14.453], [8.456, 7.984, 7.377], [6.737, 3.186, 5.899], [3.346, 3.012, 12.316], [10.043, 10.416, 10.286], [1.851, 8.677, 5.615], [4.286, 3.687, 20.432], [4.214, 2.395, 24.228], [1.208, 10.094, 15.54], [7.641, 3.63, 20.573], [0.878, 8.868, 20.451], [2.463, 1.246, 24.652], [8.65, 5.048, 13.836], [5.982, 8.076, 16.555], [2.461, 10.312, 23.125], [5.966, 10.311, 23.123], [0.717, 4.429, 18.917], [4.214, 3.648, 22.646], [9.44, 4.572, 20.958], [5.966, 8.938, 24.593], [9.464, 8.937, 24.604], [7.725, 8.9, 22.641], [3.829, 5.145, 18.767], [2.462, 6.499, 24.653], [6.002, 10.196, 21.021], [4.214, 0.923, 22.837], [9.461, 5.057, 23.129], [7.713, 6.176, 22.833], [5.965, 1.246, 24.651], [0.346, 6.949, 20.17], [7.465, 8.652, 20.526], [4.213, 7.645, 24.225], [2.12, 6.095, 19.3], [0.706, 8.899, 22.641], [7.716, 3.65, 22.644], [8.184, 7.111, 19.507], [4.532, 10.357, 18.824], [5.8, 2.366, 20.964], [0.713, 0.927, 22.836], [2.46, 5.059, 23.131], [4.212, 6.173, 22.838], [0.892, 3.339, 20.571], [-0.155, 1.736, 20.386], [5.965, 3.687, 24.599], [2.673, 2.609, 19.877], [7.716, 0.926, 22.833], [0.431, 9.743, 18.744], [9.004, 9.792, 16.674], [0.712, 3.648, 22.649], [2.459, 8.939, 24.593], [5.963, 6.498, 24.652], [7.716, 2.393, 24.226], [5.963, 5.06, 23.128], [10.05, 0.914, 15.862], [4.215, 8.898, 22.641], [2.463, 4.927, 21.03], [2.434, 10.084, 21.054], [7.863, 2.94, 17.119], [1.202, 2.217, 15.533], [9.383, 9.711, 20.909], [8.108, 4.42, 18.656], [7.715, 7.645, 24.224], [5.664, 7.81, 20.074], [9.459, 3.685, 24.603], [5.968, 1.148, 19.349], [9.445, 0.499, 19.177], [0.71, 7.646, 24.226], [0.973, 6.586, 17.727], [9.46, 6.494, 24.653], [9.464, 10.307, 23.126], [9.463, 1.242, 24.654], [0.711, 6.174, 22.837], [4.185, 9.208, 20.383], [6.063, 4.925, 20.795], [7.851, 1.981, 19.418], [9.664, 5.913, 18.749], [2.463, 3.688, 24.604], [0.713, 2.392, 24.231], [5.169, 2.928, 18.621], [0.023, 3.781, 13.92], [1.125, 1.753, 12.816], [7.472, 0.148, 9.932], [7.066, 9.807, 16.8], [2.372, 0.84, 14.614], [5.211, 8.127, 14.547], [3.175, 5.559, 12.814], [6.913, 4.532, 16.297], [7.495, 9.913, 18.904], [6.09, 6.569, 14.077], [7.748, 6.024, 15.117], [1.176, 5.885, 14.49], [0.334, 7.828, 15.85], [6.102, 6.101, 18.335], [3.16, 3.041, 17.204], [6.864, 9.676, 14.626], [8.931, 6.409, 16.853], [2.75, 7.915, 19.751], [3.82, 1.204, 15.706], [3.353, 7.316, 14.852], [6.705, 1.267, 17.118]]}, "run_times": ["melt and quench of 2 cells with the learned potential PET-MAD, 64 runs (166 atoms): 3,029 to 5,940 s each on 4 vCPUs (AMD EPYC, Intel Xeon).", "r²SCAN relaxation, 128 runs (166 atoms): 300 to 3,095 s each on 16 vCPUs (AMD EPYC, Intel Xeon).", "HSE06 single point, 4 runs (166 atoms): 790 to 1,558 s each on 16 vCPUs (AMD EPYC, Intel Xeon)."]}